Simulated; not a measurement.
{"formula": "TlCr5Se8", "space_group": "C2/m", "property": "effective masses", "method": {"name": "r²SCAN without spin–orbit coupling or phonons, as the bare bands' conductivity masses, averaged over each edge's carriers at 300 K", "program": "The DFT code and BoltzTraP2 26.3.1", "known_error": "We have no test on magnets, whose masses depend strongly on the functional."}, "notes": ["A carrier's mass is the harmonic mean over directions.", "The distance to the next band is the least at one k-point, among the states within 0.1 eV of the edge.", "A density-of-states mass is that of one band with both spins which would hold as many carriers.", "Spin–orbit coupling on its heavy atoms can change the masses markedly.", "The moments are held in their order, which a real crystal may have lost at 300 K. Another order, even of nearly the same energy, can halve or double a heavy mass.", "Coordinates of k are in the reciprocal axes of the conventional cell.", "The remaining notes are on the crystal's structure and ground state.", "r²SCAN can choose the wrong magnetic order, or give one to a crystal that really has none."], "caution": "Some of these results are doubtful; see the notes after them.", "structure": {"cell": {"a": 18.949, "b": 3.665, "c": 9.089, "beta": 105.32}, "sites": [["Tl", "2a", 0, 0, 0], ["Cr", "2d", 0, 0.5, 0.5], ["Cr", "4i", 0.1578, 0, 0.4743], ["Cr", "4i", 0.2044, 0, 0.8343], ["Se", "4i", 0.0761, 0, 0.6515], ["Se", "4i", 0.2619, 0, 0.3441], ["Se", "4i", 0.3299, 0, 0.0109], ["Se", "4i", 0.4164, 0, 0.6775]], "relaxed_in": "r²SCAN", "starting_structure": "a measured one from the Crystallography Open Database"}, "values": {"electron_mass_mₑ": 1.4, "electron_masses_by_direction_mₑ": {"at 18° from the normal to the bc plane": 0.96, "along b": 1.1, "at 18° from c": 4.2}, "electron_density_of_states_mass_mₑ": 1.7, "effective_density_of_conduction_states_at_300_K_per_cm3": 5.6e+19, "conduction_bottom_at": "near k = (1, 0.47, −0.5)", "distance_to_the_next_conduction_band_of_its_spin_eV": 0.04, "distance_to_the_conduction_bottom_of_the_other_spin_eV": 0.62, "hole_mass_mₑ": 1.5, "hole_masses_by_direction_mₑ": {"at 17° from [10−1]": 0.74, "along b": 2.0, "at 23° from [101]": 5.9}, "hole_density_of_states_mass_mₑ": 1.7, "effective_density_of_valence_states_at_300_K_per_cm3": 5.6e+19, "valence_top_at": "zone-boundary point k = (1, 0, −0.5)", "distance_to_the_next_valence_band_of_its_spin_eV": 0.11, "distance_to_the_valence_top_of_the_other_spin_eV": 0.31}, "ground_state": {"method": "r²SCAN", "program": "dft", "energy_above_hull_meV_per_atom": 0, "magnetic_order": "ferromagnetic"}, "notes_on_the_results": {"notes": ["HSE06 puts the valence top at zone-boundary point k = (0, 0, 0.5), so the holes' masses may differ from these.", "The gap of these bands, 0.42 eV, is well under HSE06's, 0.89, but HSE06 can overstate the gaps of such compounds, so either may be the nearer.", "The real crystal may be a metal, without these band edges.", "The remaining notes are on the crystal's structure and ground state.", "The gap depends on the magnetic order: on the k-points of the final runs in r²SCAN, an order with opposed spins at +3.5 meV per Cr has a gap about 0.4 eV wider than the given order's.", "Without a U, the gap in r²SCAN of a compound with moments on an open d shell can be several times too narrow."]}, "run_times": {"this_property": ["r²SCAN single point with band energies, 7 runs (14 atoms, 150 k-points, spin-polarised): from 18 s (bands at 1 k-point) to 79 s (bands at 320 k-points) on 16 vCPUs (AMD EPYC), summing to 5.5 min.", "BoltzTraP2, band interpolation and Boltzmann transport (14 atoms, 9 bands, 595 irreducible k-points): 24 s on 4 vCPUs (Intel Xeon).", "Together these used 90 vCPU-minutes."]}}